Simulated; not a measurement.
{"formula": "HfV2O7", "space_group": "Pa-3", "property": "point defect", "of": {"defect": "Co on Hf's site"}, "method": {"name": "r²SCAN supercell at one k-point, searched from several starting structures in PBEsol, relaxed in VASP, given its energies by single points in our DFT code, corrected for its size, and set against HSE06's band edges", "program": "VASP 6.6.1 for the supercells' structures, with our DFT code for their energies, our DFT code for the band edges and the permittivity, and pydefect 0.10.1 for the correction", "known_error": "Twenty-nine levels of Ti to Cu, nearly all in tetrahedral semiconductors, were 0.2 eV from measured ones on average, but both in gaps of over 3.5 eV were 0.8 too high; formation energies were 0.5 eV off for Schottky and Frenkel pairs, nearly all in halides, and a like calculation of neutral oxygen vacancies was 0.8 eV off. All those tests but the oxygen vacancies' had VASP's energies for the supercells, and not our DFT code's. The cells weren't relaxed again in our DFT code, which would usually change the energies only slightly. A capture's relaxation and emission peak are more sensitive to that."}, "notes": ["The remaining notes are on the crystal's structure and ground state.", "In our tests on thirteen oxides of pentavalent V, the gap in r²SCAN was from 13% narrower than the measured one to 30% wider, and more often wider."], "caution": "Some of these results are doubtful; see the notes after them.", "structure": {"cell": {"a": 8.874}, "sites": [["Hf", "4a", 0, 0, 0], ["V", "8c", 0.3854, 0.3854, 0.3854], ["O", "4b", 0.5, 0.5, 0.5], ["O", "24d", 0.0634, 0.7039, 0.4078]], "relaxed_in": "r²SCAN", "starting_structure": "a calculated one from the Materials Project"}, "values": {"host_band_gap_eV": 4.14, "stable_charges": [2, 1, 0, -1, -2], "further_charges_may_be_stable": true, "transition_levels": [{"charges": "+2/+1", "above_valence_band_eV": 0.63, "below_conduction_band_eV": 3.51}, {"charges": "+1/0", "above_valence_band_eV": 0.96, "below_conduction_band_eV": 3.18}, {"charges": "0/-1", "above_valence_band_eV": 1.72, "below_conduction_band_eV": 2.42}, {"charges": "-1/-2", "above_valence_band_eV": 2.65, "below_conduction_band_eV": 1.49}], "formation_energy_with_fermi_level_at_valence_band_top_eV": {"+3": 0.93, "+2": 0.8, "+1": 1.44, "0": 2.4, "-1": 4.12, "-2": 6.77}, "formation_energy_with_fermi_level_in_mid_gap_eV": 2.05, "growth_for_these_energies": {"favours_the_defect": "most", "chemical_potentials_from_elements_at_0_K_eV": {"Co": -1.72, "Hf": -9.58}, "in_equilibrium_with": ["O₂ gas at 1000 K and 1 bar", "solid CoV₂O₆ from the Materials Project"]}, "unpaired_electrons": {"+2": 3, "+1": 2, "0": null, "-1": 0, "-2": 3}, "capture_of_a_carrier": {"charge_before": 2, "captures": "electron", "zero_phonon_line_eV": 3.51, "relaxation_energy_eV": 0.32, "mean_phonon_energy_meV": null, "huang_rhys_factor": null, "classical_barrier_to_nonradiative_capture_eV": null, "emission_peak_if_radiative_eV": 3.19, "emission_width_at_300_K_eV": null}}, "ground_state": {"method": "r²SCAN", "program": "our DFT code", "energy_above_hull_meV_per_atom": 0, "magnetic_order": "none"}, "notes_on_the_results": {"notes": ["Charges from +3 to −3 were calculated, in a supercell of 80 atoms whose images lie 12.6 Å apart. There, at one mean-value k-point, away from Γ, VASP relaxed 34 defect structures with PBEsol, and then, with r²SCAN, the best at each charge that the defect held. A relaxation stops, often at its first step in the second functional, once it is predicted to gain under 4 meV more in the first or 8 meV in the second, and that gain is counted. One that runs out of steps may have up to 50 meV left. The size correction (after Kumagai and Oba) uses a static permittivity of 14.4.", "Aligned by the mean electrostatic potential, HSE06's valence-band top lies 0.68 eV below r²SCAN's, and its conduction-band bottom 0.47 eV above r²SCAN's, whose gap is 3.00 eV with the supercell's settings. These values leave out spin–orbit coupling, which hardly changes the ground state's gap. Unless it is said below, a deep level stays put while those edges move, so its depth changes by that edge's shift.", "The formation energies and levels are from single points in our DFT code with r²SCAN, at the same k-point, on the structures that VASP relaxed: the perfect cell's and the defect's at charges of +3, +2, +1, 0, −1 and −2. The elements' energies are our DFT code's too, as the chemical potentials are. The structures, the spins, the orbitals that decide which states count and the relaxation that follows a capture are VASP's. So are r²SCAN's own gap and band edges above, and the energy by which the perfect crystal traps a carrier, which therefore compares only roughly with the energies here. Any other structure's energy is VASP's, plus the two codes' difference at the nearest of those charges.", "At a charge of −1, it has 6 O at 1.89 Å, where Hf had 6 O at 2.06 Å. At a charge of −2, with three unpaired electrons and 88% of the atoms' spin on one Co, it has 6 O at 2.01 Å, where Hf had 6 O at 2.06 Å. At a charge of 0, with five unpaired electrons and 66% of the atoms' spin on one Co, it has 6 O at 1.94 Å, where Hf had 6 O at 2.06 Å. At a charge of +1, with two unpaired electrons and 44% of the atoms' spin on one Co, it has 6 O at 1.85 Å, where Hf had 6 O at 2.06 Å. At a charge of +2, with three unpaired electrons, it has 6 O at 1.84 Å, where Hf had 6 O at 2.06 Å.", "At a charge of +3 it or the atoms near it can rearrange, but the best such structure that was found misses being stable by 0.13 eV where it comes nearest: it has 6 O at 1.77 to 1.98 Å, where Hf had 6 O at 2.06 Å, and lies 0.3 Å off the site, and 2 O atoms have moved 0.8 Å off their sites, and two O have formed a bond of 1.45 Å.", "At a charge of +2 the defect can capture an electron from the conduction-band bottom, which frees 3.51 eV. The atoms then move, by 0.3 amu^½ Å in mass-weighted distance, and give 0.32 eV to phonons, so the emission peaks at 3.19 eV. Of that relaxation, 0.28 eV is the correction for the cell's size, mostly for the ions' polarisation beyond it. The motion and its forces are only those within the cell. They relax too little within the cell for the phonons' energy to be told from noise, so the band's width isn't given. As it came, that energy is 97 meV, for a Huang–Rhys factor of 3.3, which is only for information. The two states' parabolas cross 7.9 eV up, which is the classical barrier to capture without light. Any error in HSE06's gap passes into these energies. This isn't the light of a transition within Co's own d or f shells, which wasn't calculated. With so little relaxation the barrier can't be told from noise either. The electron is taken from its band's edge, though by this method it first traps itself in this crystal, by 0.27 eV, which would lower the zero-phonon line by as much. In our tests in GaN, this method's emission peaks were 0.15 to 0.9 eV too low.", "Where Co has a partly filled d or f shell, its levels are less sure, since r²SCAN misplaces such a shell. The spin isn't settled, since with one unpaired electron the charge of 0 lies only about 0.03 eV higher than with five. At a charge of +3 a state with two unpaired electrons lay lowest in PBEsol, but had some of its charge in a band. So the one that was kept, with no unpaired electrons, may be an excited state, and that charge more stable than it seems.", "O₂ is taken as no richer than at 1000 K and 1 bar, and all else is at 0 K. With the Fermi level less than 0.76 eV below the conduction-band bottom its energy is below zero, so it would form until it had pushed the Fermi level back.", "The level (+2/+1) lies inside r²SCAN's own valence band, and would leave the gap if it moved with that edge to HSE06's. By this method, the last hole at a charge of +2 is bound hardly more deeply, if at all, than one that traps itself in the perfect crystal, which gains 0.54 eV with its self-interaction avoided. So it may belong or pass to the host, and that charge may not be stable. Only the nearest neighbours are listed, so longer bonds may be left out. In such a compound of V, HSE06's gap may be too wide as well as too narrow, and the levels' depths err with it. The edges' error also passes into the formation energies of charged states, and of those with a shallow or localised carrier."]}, "run_times": {"this_property": ["Our DFT code, HSE06 single point with band energies (40 atoms, 3×3×3 k-mesh, bands at 1 k-point): 2.8 min on 32 vCPUs (AMD EPYC).", "Our DFT code, r²SCAN single point with band energies (40 atoms, 32 k-points, bands at 4 k-points): 17 s on 4 vCPUs (AMD EPYC 9R45).", "Our DFT code, r²SCAN DFPT Γ-point phonons, permittivity and Born charges with their ground state (40 atoms, 3×3×3 k-mesh, further k-points of its own for the field's response): 12 min on 4 vCPUs (Intel Xeon Platinum 8259CL).", "pydefect, finite-size charge corrections, 42 runs: 1 to 3 s each on 4 vCPUs (AMD EPYC), summing to 91 s.", "Our DFT code, r²SCAN single point, 7 runs (80 atoms, 1 k-point): from 35 s (charged cell) to 4.5 min (spin-polarised, charged cell) on 4 vCPUs (Intel Xeon), summing to 15 min.", "Its runs, timed or not, include those on the perfect crystal, and any on an element, but not those behind its hull of competing phases."]}}